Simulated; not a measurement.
{"formula": "BaSbTe3", "space_group": "P2_12_12_1", "property": "relaxed structure and formation energy", "method": {"name": "r²SCAN+rVV10", "program": "dft", "known_error": "On compounds with a large volume per atom in our tests, it missed measured formation enthalpies by 0.06 eV per atom and volumes by 1.7% on average. Its competing phases and elements may have used one too. Put on one zero, their energies agreed within 0.13 meV per atom in nine of ten, but about one magnetic run in fifty ended in another state."}, "notes": ["A learned potential took the relaxation's first steps, and DFT finished it. No distortion of lower symmetry was looked for, except any that an order of spins or orbitals brings, so the crystal may be unstable against one.", "The values with spin–orbit coupling rest on a further run, with no atom moved. All the others leave it out.", "The hull is built from a list of measured and predicted phases of these elements, in the same method. Most of those were relaxed by a learned potential and then loosely by DFT, which in a few left the potential's cell as it was.", "A label such as Ba1 counts that element's sites, in the structure's order.", "The formation energy is relative to bcc Ba, rhombohedral Sb and trigonal Te.", "Our list of phases has no other structure of this formula, so none was compared.", "Without spin–orbit coupling, a narrow gap in r²SCAN+rVV10 of a compound of Sb, Te, Hg or Tl can be too wide as well as too narrow."], "caution": "Some of these results are doubtful; see the notes after them.", "structure": {"cell": {"a": 4.582, "b": 17.072, "c": 18.172}, "sites": [["Ba", "4a", 0.234, 0.1045, 0.4047], ["Ba", "4a", 0.2397, 0.9591, 0.1671], ["Sb", "4a", 0.219, 0.2828, 0.8007], ["Sb", "4a", 0.2245, 0.3687, 0.0287], ["Te", "4a", 0.1935, 0.7111, 0.807], ["Te", "4a", 0.2066, 0.2364, 0.5595], ["Te", "4a", 0.223, 0.8228, 0.5927], ["Te", "4a", 0.237, 0.898, 0.3682], ["Te", "4a", 0.2369, 0.4342, 0.7319], ["Te", "4a", 0.2462, 0.4741, 0.4743]], "relaxed_in": "r²SCAN+rVV10", "before_relaxation": {"source": "a measured one from the Crystallography Open Database", "space_group": "P2_12_12_1", "cell": {"a": 4.635, "b": 16.94, "c": 18.09}, "sites": [["Ba", "4a", 0.232, 0.1056, 0.4052], ["Ba", "4a", 0.2389, 0.9593, 0.1681], ["Sb", "4a", 0.2149, 0.2852, 0.8006], ["Sb", "4a", 0.22, 0.3717, 0.0272], ["Te", "4a", 0.1906, 0.7106, 0.8053], ["Te", "4a", 0.2029, 0.2357, 0.5616], ["Te", "4a", 0.2204, 0.8257, 0.5936], ["Te", "4a", 0.2319, 0.8988, 0.3694], ["Te", "4a", 0.2349, 0.4354, 0.7299], ["Te", "4a", 0.2456, 0.4715, 0.4735]]}}, "values": {"formation_energy_eV_per_atom": -0.938, "energy_above_hull_meV_per_atom": 0, "cohesive_energy_eV_per_atom": 3.44, "band_gap_eV": 0.48, "gap_is_direct": false, "least_direct_gap_eV": 0.63, "density_g_per_cm3": 6.0, "volume_Å3_per_atom": 35.54, "magnetic_order": "none", "formation_energy_with_spin_orbit_eV_per_atom": -0.931, "band_gap_with_spin_orbit_eV": 0.39, "least_direct_gap_with_spin_orbit_eV": 0.5, "dimensions_of_bonding": 3, "is_polar": false, "nearest_neighbours_Å": {"Sb–Te": 2.86, "Te–Te": 3.07, "Ba–Te": 3.41}, "neighbours": {"Ba1": "9 Te at 3.41 to 3.69 Å", "Ba2": "9 Te at 3.41 to 3.97 Å", "Sb1 and Sb2": "6 Te at 2.86 to 3.55 Å [SbTe₆ octahedron, uneven bonds, angles 79 to 99°]", "Te1": "2 Sb at 2.98 and 3.55 Å, 1 Te at 3.07 Å and 3 Ba (1 at 3.60, 1 at 3.63 and 1 at 3.86 Å)", "Te2": "3 Te (1 at 3.07 and 2 at 3.18 Å) and 4 Ba at 3.53 to 3.88 Å", "Te3": "5 Sb at 2.88 to 3.48 Å and 1 Ba at 3.97 Å", "Te4": "3 Sb (1 at 2.87, 1 at 3.14 and 1 at 3.33 Å) and 2 Ba at 3.59 and 3.80 Å", "Te5 and Te6": "1 Sb at 2.86 to 2.87 Å and 4 Ba at 3.41 to 3.49 Å"}, "lowest_mixture_of_other_formulas": [{"formula": "Sb2Te3", "space_group": "R-3m", "share_of_atoms": 0.5, "formation_energy_eV_per_atom": -0.128, "structure_is_from": "the Materials Project"}, {"formula": "BaTe2", "space_group": "I4/mcm", "share_of_atoms": 0.3, "formation_energy_eV_per_atom": -1.433, "structure_is_from": "the Materials Project"}, {"formula": "BaTe", "space_group": "Fm-3m", "share_of_atoms": 0.2, "formation_energy_eV_per_atom": -2.114, "structure_is_from": "the Materials Project"}], "energy_above_that_mixture_meV_per_atom": -21}, "measured": ["Measured at an unlisted temperature: a = 4.635 Å, b = 16.940 Å and c = 18.090 Å (Zeitschrift für Naturforschung B 35, 136, 1980; COD 7221181). The relaxed volume is 0.1% larger. In the measured cell, the relaxed fractional coordinates put every atom within 0.07 Å of its measured place.", "Measured: volume 35.51 Å³/atom (diffraction)."], "notes_on_the_results": {"notes": ["With a gap as narrow as this crystal's, r²SCAN+rVV10 can put the wrong valley lowest, as it does in Ge.", "Through its 9 Te, Ba1 shares faces with 4 Ba, edges with 4 Ba and 4 Sb, and corners with 4 Ba and 1 Sb. Through its 9 Te, Ba2 shares faces with 4 Ba and 1 Sb, edges with 2 Ba and 4 Sb, and corners with 4 Ba and 5 Sb. Through its 6 Te, Sb1 shares a face with 1 Ba, edges with 4 Ba and 5 Sb, and corners with 3 Ba and 2 Sb (Sb–Te–Sb 170 to 177°). Through its 6 Te, Sb2 shares edges with 4 Ba and 7 Sb, and corners with 3 Ba and 2 Sb (Sb–Te–Sb 170 to 177°).", "The relaxed crystal is itself among the listed phases, one from the Materials Project, and the Materials Project or the COD lists a sample in its space group.", "No moments survive from a start with parallel spins.", "The band gap is indirect, from a point near k = (0.35, 0, 0) to the zone-boundary point k = (0, 0, 0.5). The least direct gap lies at a point near k = (0, 0, 0.48). Here k is in the reciprocal axes of the conventional cell."]}, "run_times": {"relaxation_and_ground_state": ["The learned potential PET-MAD, first guess at the structure, which DFT may not use (40 atoms): 14 s on 4 vCPUs (AMD EPYC).", "r²SCAN+rVV10 single point, 2 runs (40 atoms): 41 s (8 k-points) and 72 s (6 k-points, spin-polarised) on 4 vCPUs.", "r²SCAN+rVV10 relaxation (40 atoms, 12 k-points, 9 steps): 4.3 min on 4 vCPUs (AMD EPYC 9R45).", "r²SCAN+rVV10 relaxation (40 atoms, 28 k-points, 5 steps): 6 s on one H100 GPU.", "r²SCAN+rVV10 single point with band energies, 2 runs (40 atoms, 16 k-points): 2.5 min (bands at 44 k-points) and 3.1 min (bands at 65 k-points) on 16 vCPUs (AMD EPYC).", "r²SCAN+rVV10 single point with band energies, 2 runs (40 atoms, 16 k-points): 5 s (bands at 9 k-points) and 5 s (bands at 18 k-points) on one H100 GPU.", "r²SCAN+rVV10+SOC single point with band energies (40 atoms, 8 k-points, bands at 14 k-points): 5.0 min on 16 vCPUs (Intel Xeon Platinum 8488C).", "Together these used 3.3 vCPU-hours and 16 s of an H100."]}}